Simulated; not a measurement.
{"step": "H2O* → OH* + H*", "covered_by": "acac*, 3 in the cell, or 1.7 a nm²", "abbreviations": {"acac": "acetylacetonate, C5H7O2"}, "face": "Rh(211)", "about": "Part of a network of reactions for the thermal atomic layer deposition of Rh on itself. The slab was cut from the crystal at rev-vdW-DF2's lattice (a = 3.811 Å), and is 8.4 Å thick, with its lowest 50% of atoms held. It has (111) terraces three atoms wide, between (100) steps. In rev-vdW-DF2's tests of this slab with Cl, CO and an adatom, a finer k-mesh than the energies' moved an energy of adsorption by up to 0.02 eV (1.3%), a wider cell (where the site was the same) by 0.006 eV (0.4%), and more held layers by 0.03 eV (1.7%), where the percentages are of those energies' mean size. The clean slab has no moment in rev-vdW-DF2, but r²SCAN+rVV10 has a magnetic state that is 2 meV an atom lower, which isn't used.", "method": "Plane-wave PAW DFT in our DFT code. rev-vdW-DF2 made the structures and vibrations, from starts that learned potentials proposed, and r²SCAN+rVV10, optB88-vdW and RPBE are single points on those structures. optB88-vdW is close kin to rev-vdW-DF2, so their agreement shows little. RPBE has no dispersion, so it binds large fragments too weakly, to the slab and to each other. A star marks what is adsorbed. Energies are electronic, with no zero-point energy unless they say so. PET-MAD ran with D3 dispersion. The slab is Rh120, with its lowest 60 atoms held, in a cell of 1.78 nm² by 25 Å, with a dipole correction. Its k-mesh is 2×2 shifted for structures and 2×2 shifted for energies, which are extrapolated from a Gaussian smearing of 0.2 eV. Each energy had a search for lower electronic states. rev-vdW-DF2's also tested for a magnet, and the other methods have spin only where it found one. In a bond or a structure the slab's atoms are marked (s) and the layer's (l), and z is from the slab's highest atom under the layer alone. Atoms count as bonded within 1.22 times the sum of their covalent radii plus 0.1 Å, and hollows of different stacking aren't told apart. Wavenumbers are with the slab held still, so by the reduced mass the stretch of a bond to one of its atoms is too low, by up to about half where that atom is much the lighter. The layer is held still too, so the stretch of a heavy atom's bond to one of its light atoms can be several times too low. The layer's copies are spectators, and whatever the equation names is added to them. Every structure has that same count, which stay whole on the slab but are arranged anew, and its energy is taken against the layer alone, as its own search arranged it, which needn't be the lowest way. What is added can squeeze the spectators into the rest of a small cell, which can cost more than on a wide face at this coverage. Only a metal atom that is added, bare or in a complex, may bond to spectators, and not if one of its ligands is their like. Any other bond to one counts as another species, and so as another step. Whether such a layer would form, or last at a process's temperature, isn't tested here. Each reactant and product is at its lowest found, in a cell of its own with the whole layer.", "the_layer_alone_in_rev-vdW-DF2": {"copies_by_their_bonds": {"C to 1 Rh (×2); O to 1 Rh (×2)": 2, "C to 1 Rh (×3); O to 1 Rh (×2)": 1}}, "search": "The learned potential PET-MAD began 18 scans and 40 guesses with the bonds half made, tried tops in 64 further arrangements of the spectators, and refined the lowest. DFT tried 3 of its lowest paths, and a lower one may exist. Moves between sites, of the spectators too, are taken to be faster than the step.", "known_errors": ["Against 15 barriers of small molecules on Ru, Rh, Ir and NiAl, derived from measurements (three are those of functionals that match molecular beams, one of them RPBE), the mean absolute error was 0.41 eV (46% of the mean size) in rev-vdW-DF2, 0.50 (55%) in r²SCAN+rVV10, 0.35 (39%) in optB88-vdW and 0.16 (18%) in RPBE. On average rev-vdW-DF2 put the 7 from the gas 0.56 eV (77%) too low, the 5 splittings on the surface 0.29 eV (31%) too low and the 3 recombinations 0.28 eV (22%) too high. In rev-vdW-DF2, 29 differences between them of over 0.2 eV (0.87 on average) were 58% off, and 86% had the right sign. So rev-vdW-DF2 missed our pass mark (0.2 eV and 25%, with differences under 50% off and 85% right in sign). RPBE met it. Trends between faces are barely tested. No measured case had a halogen, a precursor or a large ligand, or was on Mo or a silicide.", "That check is of clean faces. Among spectators only two values were checked, water's binding among O on Ru and CO's barrier to burning among O on Rh (with 0.44 of a layer, against the measured 0.5), and the mean absolute error was 0.18 eV (20% of the mean size) in rev-vdW-DF2, 0.33 (37%) in r²SCAN+rVV10, 0.18 (21%) in optB88-vdW and 0.27 (30%) in RPBE. These are too few for a pass.", "A lower arrangement may exist. A fragment that is no step's reactant has seldom had such a start.", "Of 161 random states and tops on covered faces, a search twice as long from another seed found one lower by over 0.1 eV for 29 (18%), by 1.12 eV at most, and only a higher one for 25. It found one for 1 of the 2 that had none.", "In 14 random cases with no spin in the narrower cells, VASP's r²SCAN+rVV10 gave the saddles' heights over their two ends within 0.008 eV of this program's on average (1.0% of their mean size), and 0.04 eV at worst."], "outcome": "The top is a saddle that was converged on DFT's forces, with a negative curvature along its mode. DFT relaxations from its two sides gave the structures before and after it. Those could stop at 0.05 eV/Å, so either may be a shelf and no true minimum.", "top_above_the_reactants_eV": {"covered": {"rev-vdW-DF2": 0.9, "r²SCAN+rVV10": 0.96, "optB88-vdW": 0.89, "RPBE": 1.08, "range": "0.19 eV, 20% of their mean size (0.07 eV without RPBE)"}, "clean": {"rev-vdW-DF2": 0.64, "r²SCAN+rVV10": 0.65, "optB88-vdW": 0.69, "RPBE": 0.86}}, "top_above_the_free_molecule_eV": {"covered": {"rev-vdW-DF2": 0.02, "r²SCAN+rVV10": -0.07, "optB88-vdW": 0.01, "RPBE": 0.68, "range": "0.75 eV, 385% of their mean size (0.09 eV without RPBE)", "signs": "differ, but only by RPBE's"}, "clean": {"rev-vdW-DF2": -0.01, "r²SCAN+rVV10": -0.15, "optB88-vdW": 0.04, "RPBE": 0.63}}, "top_above_the_products_eV": {"covered": {"rev-vdW-DF2": 1.15, "r²SCAN+rVV10": 1.3, "optB88-vdW": 1.14, "RPBE": 1.23, "range": "0.16 eV, 13% of their mean size (0.16 eV without RPBE)"}, "clean": {"rev-vdW-DF2": 1.13, "r²SCAN+rVV10": 1.23, "optB88-vdW": 1.18, "RPBE": 1.26}}, "reaction_energy_eV": {"covered": {"rev-vdW-DF2": -0.25, "r²SCAN+rVV10": -0.34, "optB88-vdW": -0.24, "RPBE": -0.16, "range": "0.18 eV, 73% of their mean size (0.10 eV without RPBE)", "signs": "agree"}, "clean": {"rev-vdW-DF2": -0.49, "r²SCAN+rVV10": -0.58, "optB88-vdW": -0.49, "RPBE": -0.4}}, "rise_of_the_top_from_the_clean_face_eV": {"rev-vdW-DF2": 0.04, "r²SCAN+rVV10": 0.08, "optB88-vdW": -0.03, "RPBE": 0.05, "range": "0.11 eV, of values near zero (0.11 eV without RPBE)", "signs": "too near zero to tell"}, "rates": {"about": "By transition-state theory, at kT/h over the highest in free energy of the top and the two sides, with no tunnelling, diffusion or count of equivalent paths. Where two fragments meet, a constant is per site, and is to be multiplied by both coverages. The adsorbate's atoms vibrate harmonically on a rigid slab, with imaginary modes and those under 50 cm⁻¹ raised to that, which understates the entropy of what is loosely bound. They leave out the layer's own vibrations and the entropy of its arrangements.", "°C": [200, 300, 400], "forward": {"rev-vdW-DF2_zero_point_change_to_the_top_eV": -0.2, "rev-vdW-DF2_prefactor_over_the_top_at_300_°C_per_s": "4.7e+12", "log10_rate_constant_per_s": {"rev-vdW-DF2": [5.1, 6.5, 7.4], "r²SCAN+rVV10": [4.5, 6.0, 7.0], "optB88-vdW": [5.2, 6.6, 7.5], "RPBE": [3.3, 5.0, 6.2], "range": [1.9, 1.6, 1.3], "range_without_RPBE": [0.7, 0.6, 0.5]}}, "backward": {"rev-vdW-DF2_zero_point_change_to_the_top_eV": -0.07, "rev-vdW-DF2_prefactor_over_the_top_at_300_°C_per_s": "1.1e+13", "log10_rate_constant_per_s": {"rev-vdW-DF2": [1.4, 3.5, 5.0], "r²SCAN+rVV10": [-0.2, 2.2, 3.8], "optB88-vdW": [1.6, 3.6, 5.1], "RPBE": [0.5, 2.8, 4.4], "range": [1.8, 1.4, 1.3], "range_without_RPBE": [1.8, 1.4, 1.3]}}, "from_the_gas": {"about": "Of an ideal gas that is trapped at every collision, and then either leaves or takes this step, on 15 sites a nm². It assumes a free way to where the path begins, which may be a ready hole in the layer, so the real chance may be orders of magnitude lower.", "collisions_per_site_and_s_at_10_Pa": [19000.0, 17000.0, 16000.0], "log10_chance_per_collision_if_the_way_in_is_free": {"rev-vdW-DF2": [-2.3, -2.4, -2.4], "r²SCAN+rVV10": [-1.4, -1.6, -1.7], "optB88-vdW": [-2.1, -2.2, -2.3], "RPBE": [-9.3, -8.2, -7.3], "range": [7.9, 6.6, 5.6], "range_without_RPBE": [0.9, 0.8, 0.7]}}}, "in_rev-vdW-DF2": {"apart": {"H2O*": "O to 1 Rh", "H*": "H to 2 Rh", "OH*": "O to 2 Rh"}, "along_the_path": {"before": {"eV_against_the_top_on_the_structures_mesh": -0.87, "parting_O1–H2_Å": 0.97, "bonded": "O to 1 Rh"}, "top": {"eV_against_the_top_on_the_structures_mesh": 0.0, "parting_O1–H2_Å": 1.55, "bonded": "O to 1 Rh; H to 1 Rh"}, "after": {"eV_against_the_top_on_the_structures_mesh": -0.54, "parting_O1–H2_Å": 3.39, "bonded": "O to 1 Rh; H to 3 Rh"}}, "at_the_top": {"bonds_to_the_slab_Å": {"O1–Rh(s)": [2.02], "H2–Rh(s)": [1.7]}, "own_bonds_Å": {"O1–H3": 0.99}, "bader_charge_e": -0.24, "bader_charges_e": {"O1": -0.97, "H2": 0.17, "H3": 0.56}, "work_function_eV": {"the_layer_alone": 4.52, "with_it": 4.55}, "wavenumbers_cm-1": "704i 129 218 448 469 798 878 1111 3440", "to_the_nearest_spectators_Å": ["H3–O(l) 2.05", "H2–H(l) 2.63", "O1–H(l) 4.82"], "structure_Å": "O1 0.00 0.00 1.50; H2 0.94 0.19 0.29; H3 0.16 -0.93 1.80; Rh(s) -1.30 -0.13 -0.04; Rh(s) 0.90 0.31 -1.41; O(l) -0.02 -2.97 1.92; H(l) 2.84 0.00 2.09; H(l) 2.07 4.21 2.62"}}, "notes": ["Some of the clean face's values are from a cell of another width."], "doubts": ["The barrier to getting through the layer from the gas has no estimate here, and may be what limits this step."], "run_times": ["a search for a fragment's layers with the learned potential PET-MAD (260 atoms): 11,988 s on 16 vCPUs (AMD EPYC).", "anneals by molecular dynamics, and relaxations with a learned potential, and not DFT (162 atoms): 139 s on one shared H100.", "relaxations with a learned potential, and not DFT (162 atoms): 3 s on one shared H100.", "rev-vdW-DF2 relaxation of a slab in our DFT code, 4 runs (162 atoms): 449 to 1,946 s each on 16 vCPUs (AMD EPYC).", "rev-vdW-DF2 single point on a slab in our DFT code, with a search for lower electronic states, 4 runs (162 to 165 atoms): 250 to 785 s each on 16 vCPUs (AMD EPYC, Intel Xeon).", "a search for a fragment's poses with the learned potential PET-MAD (123 atoms): 554 s on 16 vCPUs (Intel Xeon).", "a search for a step's saddles with the learned potential PET-MAD, 2 runs (123 to 165 atoms): 2,036 to 2,080 s each on 16 vCPUs (AMD EPYC, Intel Xeon).", "a search for a fragment's poses among spectators with the learned potential PET-MAD (165 atoms): 727 s on 16 vCPUs (AMD EPYC).", "rev-vdW-DF2 search for a saddle and its ends in our DFT code, with the learned potential PET-MAD choosing the steps (165 atoms): 8,282 s on 16 vCPUs (Intel Xeon).", "r²SCAN+rVV10 single point on a slab in our DFT code, with a search for lower electronic states, 2 runs (162 to 165 atoms): 286 to 462 s each on 16 vCPUs (AMD EPYC, Intel Xeon).", "optB88-vdW single point on a slab in our DFT code, with a search for lower electronic states, 2 runs (162 to 165 atoms): 106 to 290 s each on 16 vCPUs (AMD EPYC, Intel Xeon).", "RPBE single point on a slab in our DFT code, with a search for lower electronic states, 2 runs (162 to 165 atoms): 96 to 128 s each on 16 vCPUs (AMD EPYC, Intel Xeon).", "rev-vdW-DF2 force constants of an adsorbate by finite differences in our DFT code (165 atoms): 1,091 s on 16 vCPUs (AMD EPYC)."]}